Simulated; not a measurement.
{"formula": "Mg2Nb2O7", "space_group": "C2/m", "property": "Seebeck coefficient against doping and temperature", "of": {"carriers": "electrons"}, "method": {"name": "Boltzmann equation at a constant relaxation time, on r²SCAN's bands with spin–orbit coupling", "program": "The DFT code and BoltzTraP2 26.3.1"}, "notes": ["BoltzTraP2 interpolated the bands from 171 k-points that symmetry leaves distinct, and misses further points near the edges by about 1 meV.", "Each mass is that of one parabolic band with as many electrons and the same conductivity or Seebeck coefficient.", "The values without an axis are for grains of all orientations side by side. In so low a symmetry the axes are the conductivity's principal ones, which are found anew at each doping and temperature.", "While one sign of carrier conducts, the coefficient depends on how the relaxation time changes with energy, and not on its length. The second set of values has scattering in proportion to the density of states, which in doped crystals missed measurements by more, nearly always falling short, and sometimes had the wrong sign.", "The highest power factor is sought among the dopings of 10¹⁷ to 10²¹ per cm³ that give the coefficient the carriers' own sign, and leave the Fermi level within 0.5 eV of the gap.", "Doping only moves the Fermi level in the static crystal's bands, which is crude at 10²¹ per cm³. Phonon drag and polarons are left out, and whether the crystal can be so doped or so heated isn't calculated.", "The remaining notes are on the crystal's structure and ground state.", "In a wide-gap oxide of Ti, V, Nb, Ta, Mo or W, the gap in r²SCAN is typically 0 to 15% below the measured edge of absorption, by our tests."], "caution": "Some of these results are doubtful; see the notes after them.", "structure": {"cell": {"a": 6.596, "b": 8.725, "c": 5.274, "beta": 102.08}, "sites": [["Mg", "4g", 0, 0.3156, 0], ["Nb", "4i", 0.2536, 0, 0.3903], ["O", "2c", 0, 0, 0.5], ["O", "4i", 0.4394, 0, 0.7283], ["O", "8j", 0.2218, 0.1759, 0.1985]], "relaxed_in": "r²SCAN", "starting_structure": "a calculated one from the Alexandria database"}, "values": {"net_doping_per_cm3": [1e+18, 1e+19, 1e+20, 1e+21], "seebeck_coefficient_microvolt_per_K": {"300 K": [-607, -409, -219, -72], "600 K": [-700, -502, -306, -127], "900 K": [-754, -556, -359, -170]}, "seebeck_coefficient_with_scattering_by_density_of_states_microvolt_per_K": {"300 K": [-546, -349, -163, -20], "600 K": [-635, -437, -242, -61], "900 K": [-691, -493, -296, -106]}, "seebeck_coefficient_by_axis_microvolt_per_K": {"best conducting": {"300 K": [-609, -412, -222, -77], "600 K": [-705, -507, -311, -133], "900 K": [-761, -562, -365, -177]}, "second": {"300 K": [-602, -404, -213, -66], "600 K": [-693, -495, -299, -121], "900 K": [-746, -548, -350, -160]}, "third": {"300 K": [-607, -409, -218, -66], "600 K": [-693, -495, -299, -116], "900 K": [-745, -547, -350, -160]}}, "conductivity_over_relaxation_time_1e18_per_ohm_m_s": {"300 K": [0.012, 0.12, 1.2, 9.1], "600 K": [0.0089, 0.089, 0.87, 6.9], "900 K": [0.0061, 0.061, 0.6, 5.0]}, "conductivity_over_relaxation_time_by_axis_1e18_per_ohm_m_s": {"best conducting": {"300 K": [0.019, 0.19, 1.9, 15], "600 K": [0.015, 0.15, 1.5, 12], "900 K": [0.011, 0.11, 1.0, 8.8]}, "second": {"300 K": [0.011, 0.11, 1.1, 7.9], "600 K": [0.008, 0.08, 0.77, 5.9], "900 K": [0.0053, 0.053, 0.52, 4.2]}, "third": {"300 K": [0.0053, 0.053, 0.52, 4.0], "600 K": [0.0039, 0.039, 0.38, 2.9], "900 K": [0.0026, 0.026, 0.25, 2.0]}}, "fermi_level_above_the_conduction_band_bottom_eV": {"300 K": [-0.12, -0.06, 0.01, 0.12], "600 K": [-0.3, -0.18, -0.06, 0.09], "900 K": [-0.52, -0.34, -0.16, 0.04]}, "conductivity_mass_in_electron_masses": {"300 K": [2.4, 2.4, 2.4, 3.1], "600 K": [3.2, 3.2, 3.2, 4.1], "900 K": [4.6, 4.6, 4.7, 5.6]}, "seebeck_mass_in_electron_masses": {"300 K": [2.4, 2.4, 2.4, 2.5], "600 K": [2.5, 2.5, 2.5, 2.4], "900 K": [2.5, 2.5, 2.5, 2.5]}, "highest_power_factor_over_relaxation_time_1e10_W_per_m_K2_s": {"300 K": 6.3, "600 K": 12, "900 K": 15}, "doping_at_that_power_factor_per_cm3": {"300 K": 3e+20, "600 K": 5e+20, "900 K": 8e+20}, "seebeck_coefficient_at_that_power_factor_microvolt_per_K": {"300 K": -146, "600 K": -174, "900 K": -185}, "gap_of_these_bands_eV": 3.9}, "ground_state": {"method": "r²SCAN", "program": "dft", "energy_above_hull_meV_per_atom": 65, "magnetic_order": "none"}, "notes_on_the_results": {"notes": ["The bands have a gap of 3.90 eV, against a gap of 3.90 eV without spin–orbit coupling.", "Within 0.3 eV of their bottom, the conduction bands have minima at the zone-boundary point k = (0, 1, 0) (one valley). Here k is in the reciprocal axes of the conventional cell. Valleys with a barrier of under 15 meV between them count as one.", "The remaining notes are on the crystal's structure and ground state.", "Another structure of this formula, one built by analogy with a form of Mg₂V₂O₇, in space group P-1, lies 20 meV per atom below the crystal."], "on_the_method": {"known_error": "In our only tests with gaps over 1 eV in r²SCAN, on three oxides and TiCoSb, whose gaps reach 2.2 eV, it fell short of all 14 measured coefficients, typically by a third."}}, "run_times": {"this_property": ["r²SCAN+SOC single point with band energies, 2 runs (11 atoms, 75 k-points): 15 s (bands at 122 k-points) and 20 s (bands at 89 k-points) on 16 vCPUs (AMD EPYC).", "BoltzTraP2, band interpolation and Boltzmann transport (11 atoms, 10 bands, 171 irreducible k-points): 6 s on 4 vCPUs (AMD EPYC).", "BoltzTraP2, band interpolation and search for valleys (11 atoms, 10 bands, 171 irreducible k-points): 3 s on 4 vCPUs (AMD EPYC).", "Together these used 9.9 vCPU-minutes."]}}